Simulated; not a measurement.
{"formula": "SnO2", "space_group": "P4_2/mnm", "property": "point defect", "of": {"defect": "La on Sn's site"}, "method": {"name": "r²SCAN supercell at one k-point, searched from several starting structures in PBEsol, corrected for its size, and set against HSE06's band edges, with the energies of the states that are stable or nearly so from a larger supercell of 144 atoms", "program": "VASP 6.6.1, with our DFT code for the band edges and the permittivity, and pydefect 0.10.1 for the correction", "known_error": "Twenty-four acceptors' levels were 0.26 eV from measured ones on average, and mostly too deep, and localised holes were up to 0.8 eV too deep; formation energies were 0.5 eV off for Schottky and Frenkel pairs, nearly all in halides, and a like calculation of neutral oxygen vacancies was 0.8 eV off; those tests had no larger supercell, with which 21 acceptors' error fell from 0.22 to 0.16 eV."}, "notes": ["Charges from +1 to −1 were calculated, in a supercell of 72 atoms whose images lie 9.5 Å apart. There, at one mean-value k-point, away from Γ, VASP relaxed 13 defect structures with PBEsol, and then, with r²SCAN, the best at each charge that the defect held. A relaxation stops, often at its first step in the second functional, once it is predicted to gain under 4 meV more in the first or 8 meV in the second, and that gain is counted. One that runs out of steps may have up to 50 meV left. The size correction (after Kumagai and Oba) uses a static permittivity of 9.6 to 11.9 by axis.", "Where La has a partly filled d or f shell, its levels are less sure, since r²SCAN misplaces such a shell.", "O₂ is taken as no richer than at 1000 K and 1 bar, and all else is at 0 K.", "The remaining notes are on the crystal's structure and ground state.", "The gap of an oxide of Zn, Cd, In or tetravalent Sn in r²SCAN is often half the real one."], "caution": "Some of these results are doubtful; see the notes after them.", "values": {"host_band_gap_eV": 2.84, "stable_charges": [0, -1], "further_charges_may_be_stable": true, "transition_levels": [{"charges": "0/-1", "above_valence_band_eV": 0.95, "below_conduction_band_eV": 1.89, "kind": "hole localised at the defect"}], "formation_energy_with_fermi_level_at_valence_band_top_eV": {"+1": 4.22, "0": 4.14, "-1": 5.09}, "formation_energy_with_fermi_level_in_mid_gap_eV": 3.67, "growth_for_these_energies": {"favours_the_defect": "most", "chemical_potentials_from_elements_at_0_K_eV": {"La": -8.21, "Sn": -3.41}, "in_equilibrium_with": ["O₂ gas at 1000 K and 1 bar", "solid La₂Sn₂O₇ from the Materials Project"]}, "unpaired_electrons": {"0": 1, "-1": 0}, "capture_of_a_carrier": {"charge_before": 0, "captures": "electron", "zero_phonon_line_eV": 1.89, "relaxation_energy_eV": 1.09, "mean_phonon_energy_meV": 57, "huang_rhys_factor": 19.3, "classical_barrier_to_nonradiative_capture_eV": 0.15, "emission_peak_if_radiative_eV": 0.8, "emission_width_at_300_K_eV": 0.65}}, "structure": {"cell": {"a": 4.76, "c": 3.201}, "sites": [["Sn", "2a", 0, 0, 0], ["O", "4f", 0.3059, 0.3059, 0]], "relaxed_in": "r²SCAN", "starting_structure": "a measured one from the Crystallography Open Database"}, "ground_state": {"method": "r²SCAN", "program": "our DFT code", "energy_above_hull_meV_per_atom": 0, "magnetic_order": "none"}, "notes_on_the_results": {"notes": ["Aligned by the mean electrostatic potential, HSE06's valence-band top lies 0.90 eV below r²SCAN's, and its conduction-band bottom 0.15 eV above r²SCAN's, whose gap is 1.80 eV with the supercell's settings. These values leave out spin–orbit coupling, which hardly changes the ground state's gap. Unless it is said below, a deep level stays put while those edges move, so its depth changes by that edge's shift.", "With r²SCAN, VASP also relaxed the states that are stable or nearly so in a larger supercell, of 144 atoms whose images lie 13.5 Å apart, and corrected them likewise. That changed their energies by −0.18 eV at +1, −0.08 eV at 0 with the hole trapped and −0.04 eV at −1. The results include those changes, while the structures, the relaxation that follows a capture and any other state's energy are the first cell's. Counting from the valence-band top, the first cell alone gave (0/−1) at 0.92 eV.", "At the level (0/−1) the hole is localised on a pair of O that were 2.74 Å apart. Its energy is taken from the orbital that it empties, in the distorted cell with that orbital filled, since r²SCAN would spread it out, and moves with the valence-band top from r²SCAN to HSE06. It isn't known whether the defect can turn positive, since no starting structure put a second hole into the first one's distortion.", "At a charge of −1, it has 6 O at 2.27 to 2.39 Å, where Sn had 6 O at 2.06 Å, and lies 0.3 Å off the site. At a charge of 0 the defect has the localised hole. It is shared by two O, which close from 2.74 to 2.36 Å and hold 47% and 34% of its orbital.", "At a charge of +1 it or the atoms near it can rearrange, but the best such structure that was found misses being stable by 0.08 eV where it comes nearest: it has 6 O at 2.20 to 2.54 Å, where Sn had 6 O at 2.06 Å, and lies 0.6 Å off the site, and one O atom has moved 1.1 Å off its site, and two O have formed a bond of 1.50 Å.", "At a charge of 0 the defect can capture an electron from the conduction-band bottom, which frees 1.89 eV. The atoms then move, by 2.9 amu^½ Å in mass-weighted distance, and give 1.09 eV to phonons, so the emission peaks at 0.80 eV. Of that relaxation, 0.30 eV is the correction for the cell's size, mostly for the ions' polarisation beyond it. The motion and its forces are only those within the cell. By the forces that set off that motion, the phonons' mean energy is 57 meV, and so the Huang–Rhys factor is 19. That makes the band 0.58 eV wide at half its height in the cold, and 0.65 eV at 300 K. The two states' parabolas cross 0.15 eV up, which is the classical barrier to capture without light. Any error in HSE06's gap passes into these energies. Stiff modes rule the phonons' mean energy, so the Huang–Rhys factor is a lower bound. In our tests in GaN, this method's emission peaks were 0.15 to 0.9 eV too low.", "By this method a hole also traps itself in the perfect crystal, by 0.19 eV, so no more than the rest of its depth binds it to the defect.", "Only the nearest neighbours are listed, so longer bonds may be left out. HSE06 often makes so wide a gap too narrow, by a few tenths of an eV or, in the widest, by over 2 eV, so levels may lie further from one edge or both than is given, and one just inside the true gap may be missed. The edges' error also passes into the formation energies of charged states, and of those with a shallow or localised carrier.", "The functionals r²SCAN, HSE06 and DD-RSH-CAM agree that this defect can turn negative (an acceptor level), but not on whether it can also turn positive (a donor level): in r²SCAN it is stable at a charge of 0 and −1; in HSE06 and DD-RSH-CAM at +1, 0 and −1. A level counts here however deep it is, and needn't dope the crystal. Further charges may be stable in each. Of the levels that can be compared, (0/−1) differs most: r²SCAN, HSE06 and DD-RSH-CAM put it 33%, 22% and 45% of the way up their gaps, and differ by 23% of the gap. These results aren't independent: each hybrid starts from r²SCAN's structures and spins and tries no other charge, and r²SCAN takes HSE06's band edges.", "Across a series of dopants on Sn's site in this crystal, r²SCAN, HSE06 and DD-RSH-CAM only partly agree on the trend of the levels that all three give as values. Among 12 dopants, 15 pairs of those levels have the same charges and lie at least 5% of the gap apart in some functional, and all three put 10 of these pairs in the same order. That leaves out any level that one of them doesn't settle, on which they may agree less. On whether a dopant can turn positive, negative, both or neither anywhere in the gap, they agree for 8 of the 12 whose stable charges all three give."]}, "run_times": {"this_property": ["Our DFT code, r²SCAN single point (6 atoms, 175 k-points): 2 s on 4 vCPUs (AMD EPYC).", "Our DFT code, HSE06 single point (6 atoms, 175 k-points): 9 s on 16 vCPUs (AMD EPYC).", "Our DFT code, r²SCAN single point with band energies (6 atoms, 250 k-points, bands at 4 k-points): 5 s on 4 vCPUs (AMD EPYC).", "Our DFT code, r²SCAN DFPT Γ-point phonons, permittivity and Born charges with their ground state (6 atoms, 192 k-points, further k-points of its own for the field's response): 4 s on one H100 GPU.", "pydefect, finite-size charge corrections, 25 runs: 2 to 6 s each on 4 vCPUs (AMD EPYC), summing to 73 s.", "Its runs, timed or not, include those on the perfect crystal, and any on an element, but not those behind its hull of competing phases."]}}